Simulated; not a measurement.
{"formula": "Na2CaNpSe4", "space_group": "P2/m", "property": "electric field gradients and quadrupole couplings", "method": {"name": "r²SCAN+rVV10", "program": "dft", "known_error": "In our tests on 74 crystals, none a known magnet or with a U, 83 quadrupole couplings lay typically 10% from the measured ones, but small ones can be far off, and in four salts with nearly degenerate d orbitals Fe's Mössbauer splittings were mostly 1.6 to 3 times too large."}, "notes": ["The gradients are for atoms at rest. Vzz is the tensor's principal value of largest size. A coupling is the size of eQVzz/h, for the isotope's tabulated quadrupole moment Q (Stone, IAEA, INDC(NDS)-0833, 2021). A site's number counts its element's sites in the structure's order.", "Spin–orbit coupling is left out, which can move the gradients at and beside Np. In our tests it moved some heavy elements' by next to nothing, and Bi's in Bi₂Se₃ by over half.", "The gradients are those of the magnetic state, whose order, uneven filling of the orbitals or slight distortion can give a site a gradient or an asymmetry that the structure's symmetry forbids. Where it makes a site's atoms differ, the largest is given. An NQR line leaves out the hyperfine field of that order, which would split it.", "The remaining notes are on the crystal's structure and ground state.", "A partly filled 5f shell has several states in r²SCAN, and a calculation can end in one that is up to 0.1 eV per atom above the lowest, with another gap and another ranking of the magnetic orders.", "The ground state's moments on neptunium are the spins alone, without the orbital moments that spin–orbit coupling brings. The real moments on neptunium, and their order, may be quite different, or they may vanish.", "r²SCAN puts the filled 5f levels of neptunium too high and the empty ones too low, so the real gap may be much wider than r²SCAN's.", "With spin–orbit coupling a gap in r²SCAN+rVV10 is usually too narrow, so it needn't be nearer the real one than the gap without.", "r²SCAN+rVV10 can choose the wrong magnetic order, or give one to a crystal that really has none."], "caution": "Some of these results are doubtful; see the notes after them.", "values": {"sites": {"Na1": {"Vzz_1e21_V_per_m2": 0.067, "asymmetry": 0.27, "Vzz_axis": "along b", "isotope": "23Na", "quadrupole_coupling_size_MHz": 0.169, "highest_NQR_line_MHz": 0.086}, "Na2": {"Vzz_1e21_V_per_m2": 0.132, "asymmetry": 0.91, "Vzz_axis": "along a", "isotope": "23Na", "quadrupole_coupling_size_MHz": 0.333, "highest_NQR_line_MHz": 0.188}, "Ca": {"Vzz_1e21_V_per_m2": 0.66, "asymmetry": 0.28, "isotope": "43Ca", "quadrupole_coupling_size_MHz": 0.651, "highest_NQR_line_MHz": 0.138}, "Np": {"Vzz_1e21_V_per_m2": null}, "Se1": {"Vzz_1e21_V_per_m2": 3.36, "asymmetry": 0.15}, "Se2": {"Vzz_1e21_V_per_m2": -3.8, "asymmetry": 0.28}}}, "structure": {"cell": {"a": 7.198, "b": 4.186, "c": 7.221, "beta": 109.05}, "sites": [["Na", "1a", 0, 0, 0], ["Na", "1e", 0.5, 0.5, 0], ["Ca", "1f", 0, 0.5, 0.5], ["Np", "1g", 0.5, 0, 0.5], ["Se", "2m", 0.2576, 0, 0.7327], ["Se", "2n", 0.264, 0.5, 0.2661]], "relaxed_in": "r²SCAN+rVV10", "starting_structure": "a calculated one from the Alexandria database"}, "ground_state": {"method": "r²SCAN+rVV10", "program": "dft", "energy_above_hull_meV_per_atom": null, "magnetic_order": "antiferromagnetic", "kind_of_order_is_decided_in_this_method": false}, "notes_on_the_results": {"notes": ["In 10²¹ V/m², Vzz comes out as +9.46 (asymmetry 0.71) at Np. That isn't given as a value, since the f shell may be partly filled, and this calculation can't be relied on for which of its orbitals are filled.", "Where the asymmetry is near 1, Vzz's sign and axis say little.", "The remaining notes are on the crystal's structure and ground state.", "The magnetic order is undecided, since the states that were compared may fill their orbitals differently.", "Two rougher runs on one structure, from the same starting spins, ended 23 meV per atom apart, probably in different states of the electrons, so the differences between the crystal's magnetic orders are in doubt."]}, "run_times": {"this_property": ["r²SCAN+rVV10 single point with electric field gradients (16 atoms, 96 k-points, spin-polarised): 4.0 min on 16 vCPUs (Intel Xeon)."]}}